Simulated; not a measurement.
{"material": "amorphous Ge₁₉As₁₇S₃₃Se₃₁", "nominal_atomic_percent": {"As": 17.0, "Ge": 19.0, "S": 33.0, "Se": 31.0}, "how_its_cells_were_made": "A learned potential (a NEP) cooled 6 melts of about 100 atoms (starting temperature 1200 K) at 0.7 K/ps, under 0.3 GPa, and another, PET-MAD, annealed them. VASP, in r²SCAN+rVV10 without spin, then relaxed each glass's atoms and volume at 0 K. The melts were cooled under a load, which was chosen to bring six trial glasses near their measured densities. So fast a quench leaves more disorder than a real glass has, and the composition may really crystallise or unmix.", "cell": "Number 1 of 6. One cell's values scatter about the glass's.", "atoms_in_the_cell": {"As": 16, "Ge": 18, "S": 32, "Se": 30}, "structure": {"method": "A learned potential's quench, last relaxed in r²SCAN+rVV10 by our DFT code.", "cubic_cell_side_angstrom": 13.923, "positions_angstrom": {"As": [[9.48, 3.95, 6.27], [4.55, 10.28, 7.41], [11.34, 6.98, 6.34], [8.8, 7.35, 6.4], [7.51, 13.52, 5.99], [9.05, 6.12, 3.31], [2.59, 4.67, 3.37], [4.04, 3.34, 0.83], [11.6, 10.13, 4.65], [13.88, 12.51, 5.89], [0.08, 2.64, 8.84], [1.14, 6.66, 1.14], [3.19, 7.44, 5.43], [12.08, 1.71, 6.06], [9.87, 0.04, 10.99], [2.95, 0.24, 1.03]], "Ge": [[3.05, 11.29, 12.98], [8.97, 6.92, 0.01], [8.27, 0.29, 2.45], [3.53, 10.29, 2.74], [6.32, 0.55, 8.9], [6.21, 11.49, 3.16], [2.07, 11.04, 9.55], [2.39, 3.43, 6.19], [11.96, 13.5, 13.08], [11.88, 6.92, 0.69], [10.35, 8.61, 9.41], [5.41, 11.38, 10.42], [11.57, 1.29, 2.34], [8.26, 5.91, 10.6], [12.61, 11.1, 10.55], [2.97, 5.82, 12.51], [7.02, 3.23, 9.94], [2.27, 4.72, 9.32]], "S": [[3.74, 4.44, 7.65], [6.61, 5.32, 9.21], [9.73, 13.27, 13.1], [2.03, 2.29, 0.64], [2.93, 6.54, 10.37], [7.2, 12.67, 9.92], [2.15, 10.74, 1.02], [12.72, 5.49, 2.05], [4.26, 6.15, 3.92], [8.37, 2.03, 1.04], [10.32, 13.46, 2.89], [2.34, 9.76, 7.75], [11.99, 0.77, 11.17], [8.06, 1.9, 8.46], [4.17, 12.21, 3.73], [1.29, 1.72, 7.09], [0.22, 4.86, 8.41], [1.13, 4.93, 5.12], [5.58, 9.54, 2.24], [13.04, 0.68, 0.71], [10.66, 5.79, 13.05], [5.54, 9.46, 9.32], [10.12, 6.39, 9.45], [11.98, 7.91, 4.41], [9.91, 1.86, 5.45], [5.27, 1.91, 10.33], [7.27, 12.47, 1.46], [13.22, 10.43, 6.25], [8.48, 8.12, 4.31], [11.83, 13.41, 6.4], [10.16, 8.37, 1.18], [3.69, 12.58, 9.65]], "Se": [[7.72, 4.7, 4.78], [13.05, 10.48, 2.76], [11.47, 4.82, 5.26], [2.44, 13.55, 12.68], [7.41, 5.95, 1.5], [4.63, 4.13, 12.53], [12.86, 11.32, 12.9], [7.58, 11.29, 5.08], [1.79, 2.76, 10.56], [5.41, 11.01, 12.75], [7.63, 7.74, 12.04], [3.34, 7.55, 0.06], [8.54, 3.82, 11.69], [9.18, 9.87, 11.07], [10.18, 3.13, 1.76], [10.41, 11.73, 9.78], [13.22, 1.96, 3.89], [9.6, 9.51, 7.33], [5.17, 1.23, 0.81], [12.68, 8.82, 9.91], [0.95, 4.94, 13.38], [1.99, 9.01, 3.97], [5.28, 8.45, 6.02], [13.68, 12.65, 3.44], [2.06, 9.7, 11.47], [3.58, 2.64, 4.33], [6.82, 0.98, 4.18], [13.66, 8.27, 13.92], [5.27, 13.88, 6.89], [0.2, 12.5, 9.38]]}}, "density": {"method": "The volume that VASP's r²SCAN+rVV10 gave after the learned potential's quench.", "known_error": "It was about 4% under the measured density in 32 chalcogenide glasses and films.", "g_per_cm3": 3.63}, "thermal_conductivity": {"method": "Calculated by the harmonic theory of Allen and Feldman, in r²SCAN+rVV10 without spin, by our plane-wave PAW DFT code. That relaxed the cell's atoms again at its volume, to 0.003 eV/Å, and found its force constants by perturbation theory, at 300 eV and Γ. They were interpolated to 4×4×4 wavevectors, with the long-ranged forces of the Born charges. A mode's diffusivity sums its couplings to the others by the heat flux, and we gave that sum's delta function a Gaussian's standard deviation of 0.53 meV, which is four spacings of the lower half of the modes. The modes have Bose–Einstein statistics, and the structure is frozen at every temperature. Anharmonicity, the long free paths of sound waves, any electrons' heat and a film's interfaces are left out.", "known_error": "It usually reads low, and it failed its check on changes. For about 35 chalcogenide glasses and films at room temperature, it gave a median of about 0.75 of the measured value, and 0.6 to 1.15 for eight in ten. Most bulk selenides read about 0.7, as did Ge₂Sb₂Te₅, the best-measured film, while one laboratory's films and two Te-rich glasses mostly read high. It followed the changes among bulk Ge–Ga–Se glasses, but among like tellurides it did worse than assuming none. Other temperatures are unchecked, and many such glasses soften or crystallise below 600 K.", "at_300_k_w_per_m_k": 0.156, "along_x_y_and_z_at_300_k_w_per_m_k": [0.115, 0.166, 0.188], "by_temperature_w_per_m_k": {"100 K": 0.136, "150 K": 0.147, "200 K": 0.152, "250 K": 0.155, "300 K": 0.156, "400 K": 0.158, "500 K": 0.159, "600 K": 0.159}}, "dielectric_response": {"method": "Perturbation theory in r²SCAN+rVV10 by our DFT code, on one shifted k-point, with the ions' part from the harmonic modes at Γ. One soft mode can dominate that part in a cell.", "known_error": "These weren't checked against measurements, and defect levels in a quenched cell's gap can inflate them. In 99 chalcogenide cells the electronic constant was a median 6% above that of a method in VASP, and the static one 9%.", "electronic_dielectric_constant": 5.98, "static_dielectric_constant": 9.91, "mean_born_charges_e": {"As": 1.7, "Ge": 2.51, "S": -1.34, "Se": -0.98}}, "run_times": ["r²SCAN+rVV10 relaxation, perturbation theory with a field and Allen–Feldman sums in our DFT code (96 atoms): 710 s on 16 vCPUs (AMD EPYC)."]}